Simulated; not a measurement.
{"defect": "Hf in place of Mo", "place": "in the electrode's outer plane at interface 1", "stack": "amorphous Al₂O₃ between Mo(110) electrodes with 6.2 more O per nm²", "series": ["The electrode's outermost Mo site at interface 1, in a stack of amorphous Al₂O₃ between Mo(110) electrodes with 6.2 more O per nm², by what takes it", "Hf in place of Mo, in a stack of amorphous Al₂O₃ between Mo(110) electrodes with 6.2 more O per nm², by its depth"], "model": "The clean cell has 259 atoms and an area of 112 Å², with sides of 10.3 and 10.9 Å. It repeats the electrode and the oxide with no vacuum, so it's a shorted capacitor with two interfaces, whose outer planes of metal are 19.3 Å apart. The electrode is 5 atomic planes of bcc Mo(110). It has r²SCAN's lattice. The oxide has 7 O atoms beyond its formula for each interface. So thin a glass lies partly in layers along the electrodes. The learned potential PET-MAD melted the oxide and cooled it over 19 ps to its bulk's density, with springs that kept the electrode whole and the layers from mixing. r²SCAN took one of 3 such stacks, in which less space charge was frozen than in the lowest, tried 14 local disturbances on it (none of the last round lowered it by over 0.06 eV), and relaxed its atoms and period. It is one model, and a real interface has many structures. A barrier comes from a straight line through the oxide's inner potentials, extended towards the metal, though in a glass they can bend. ", "method": "Plane-wave PAW DFT, with waves that fade out about a cutoff of 510 eV and end at 561, a shifted 2×2×1 k-mesh and 0.2 eV of Gaussian smearing, extrapolated to none. The meta-GGA r²SCAN relaxed all the atoms. The screened hybrid HSE06, the meta-GGA LAK and the GGA PBEsol are single points on its structures. Each functional's last run had a search for lower electronic states, and a free spin unless a note says otherwise. A hybrid gives the oxide the widest gap of these, and is the least suited to the metal. The learned potential PET-MAD relaxed 11 starts at this site. r²SCAN relaxed 1 of the resulting forms. Before r²SCAN's lowest form was chosen, another learned potential relaxed 64 distortions of the best so far, and r²SCAN relaxed 1 of the new forms that it gave. The lattice is the clean stack's. Every formation energy includes r²SCAN's step to a 4×4×1 mesh, which is +0.00 eV. The oxide's band edges are its bulk's in the same functional, lined up by the potential at its inner atoms. A glass's lie in the tails of its bands. The cell is neutral, so any charge on the defect comes from the electrodes, whose Fermi level sets it. Every value is for this cell's 8.9 × 10¹³ defects per cm², with no correction to a lone defect. Inside the oxide that density favours smaller charges, lowers a positive defect's levels and raises a negative one's. No value has vibrations or temperature.", "known_errors": "Against 10 measured barriers for electrons, in stacks with stoichiometric interfaces, HSE06 was 1.34 eV off on average (42% of their size), mostly too low. That failed our check, as it did no better between like cases than predicting no change. Against 8 measured barriers for electrons, in stacks with oxidised interfaces, HSE06 was 0.80 eV off on average (25% of their size), mostly too low. That failed our check, as it did no better between like cases than predicting no change. A defect's shift of the barrier had the measured sign in 9 of 9 cases in HSE06, as a median over sites, though 7 of those medians were under 0.1 eV. No formation energy or size of a shift was checked. Where this model's barriers differ from a real gate's, a defect inside the oxide can take another charge there, and its energy differs by about its charge times that. In r²SCAN, doubling the cell's area (at one k-point) lowered the formation energies of charged defects inside the oxide by 0.07 to 0.21 eV in HfO₂ (four cases, averaging 3.5% of their mean size) and by 0.4 to 0.5 eV in SiO₂ (three, 23%). It moved two in amorphous Al₂O₃ by −0.1 and +0.7 eV, the second of which had rebuilt the small cell's glass, and two at an interface by up to 0.06 eV. A harder search, from other random starts, agreed within 0.02 eV in 22 of 23 sampled cases, and lowered one O vacancy in a glass by 1.4 eV (23%). Both used only PET-MAD. Further starts from another learned potential lowered 5 of 50 cases by over 0.1 eV, by a median of 0.4 eV (19%) and up to 4.8, and the method says whether this case had those. No search annealed, so a lower form can still be missed, above all in a glass.", "conventions": "A formation energy exchanges atoms with hcp Hf and bcc Mo. A solid element has its r²SCAN structure and no spin, and a hybrid's energy for a metal is a doubtful zero. Edges and peaks count from the Fermi level, and the near atoms' places from the defect, with z rising through the oxide from interface 1 to 2. The barrier runs from the Fermi level to the oxide's conduction edge. The bands' shift fades towards a far electrode because the two are shorted. The barrier's shift follows that of the bands back to the nearer interface, and a positive one raises the electrode's effective work function.", "the_site_in_the_clean_stack_in_r²SCAN": [{"atom": "Mo72", "bonds_angstrom": ["O 2.29", "O 2.29", "O 2.38", "Mo 2.50", "Mo 2.73", "Mo 2.84", "Mo 2.92", "Mo 3.26", "Mo 3.29"], "bader_charge": 0.61}], "formation_energy_eV": {"HSE06": -2.85, "LAK": -2.29, "r²SCAN": -2.62, "PBEsol": -2.57}, "electron_barrier_of_the_clean_interface_eV": {"HSE06": 1.79, "LAK": 1.5, "r²SCAN": 1.46, "PBEsol": 1.01}, "shift_of_that_barrier_eV": {"HSE06": -0.03, "LAK": -0.03, "r²SCAN": -0.03, "PBEsol": -0.03}, "agreement_of_the_functionals": {"formation_energy": "the same sign in all, with a spread of 0.56 eV, or 22% of its mean size", "shift_of_the_barrier": "the same sign in all, with a spread of 0.00 eV"}, "relaxed_structure": {"r²SCAN": {"bonds_angstrom": {"Hf260": {"O216": 2.14, "O165": 2.18, "O163": 2.26, "Mo68": 2.8, "Mo60": 3.02, "Mo55": 3.09, "Mo59": 3.36, "Mo75": 3.39}}, "largest_move_of_a_host_atom_angstrom": {"within 5 Å": 0.13, "beyond": 0.05}, "near_atoms_angstrom": {"Hf260": [0.0, 0.0, 0.0], "O216": [-1.85, -0.55, 0.92], "O165": [1.33, -1.51, 0.83], "O163": [0.47, 0.47, 2.16], "Mo68": [-0.2, 2.76, -0.46], "Mo73": [-2.71, 0.74, -0.52], "Mo76": [0.2, -2.96, -0.4], "Mo79": [2.93, -0.47, -0.48], "Mo60": [-1.2, -0.99, -2.59], "Mo55": [1.19, 1.11, -2.63], "Al201": [1.39, -1.01, 2.6], "Mo77": [-2.33, -2.1, -0.42], "Mo59": [1.39, -1.57, -2.62], "Mo75": [2.37, 2.37, -0.48], "Al197": [0.47, 2.11, 2.73], "Mo56": [-1.42, 1.74, -2.67], "O215": [-0.33, 3.2, 1.62]}}}, "other_minima_without_the_electronic_search": {"r²SCAN": [{"eV_higher": 1.08, "bonded_to": "six Mo and three O"}]}, "electrons": {"HSE06": {"oxide_edges_nearest_the_defect_in_the_clean_stack_eV": {"valence": -3.65, "conduction": 1.79}, "bader_charges": {"Hf260": 1.89, "O216": -1.41, "O165": -1.46, "O163": -1.65, "Mo68": 0.12, "Mo60": -0.05, "Mo55": -0.03}, "their_changes_from_the_clean_stack": {"O216": -0.06, "O165": -0.03, "O163": -0.02, "Mo68": -0.19, "Mo60": -0.09, "Mo55": -0.09}, "spin_on_the_near_atoms_muB": 0.0, "shift_of_the_oxide's_bands_eV_by_distance_from_that_interface": {"4 Å": -0.03, "7 Å": -0.02, "10 Å": -0.02, "13 Å": -0.01, "16 Å": -0.01}}, "LAK": {"oxide_edges_nearest_the_defect_in_the_clean_stack_eV": {"valence": -2.98, "conduction": 1.5}, "bader_charges": {"Hf260": 1.93, "O216": -1.42, "O165": -1.47, "O163": -1.66, "Mo68": 0.11, "Mo60": -0.04, "Mo55": -0.02}, "their_changes_from_the_clean_stack": {"O216": -0.05, "O165": -0.03, "O163": -0.02, "Mo68": -0.21, "Mo60": -0.09, "Mo55": -0.09}, "spin_on_the_near_atoms_muB": 0.0, "shift_of_the_oxide's_bands_eV_by_distance_from_that_interface": {"4 Å": -0.03, "7 Å": -0.02, "10 Å": -0.02, "13 Å": -0.02, "16 Å": -0.01}}, "r²SCAN": {"oxide_edges_nearest_the_defect_in_the_clean_stack_eV": {"valence": -2.92, "conduction": 1.46}, "bader_charges": {"Hf260": 1.83, "O216": -1.4, "O165": -1.45, "O163": -1.65, "Mo68": 0.13, "Mo60": -0.05, "Mo55": -0.03}, "their_changes_from_the_clean_stack": {"O216": -0.06, "O165": -0.03, "O163": -0.02, "Mo68": -0.18, "Mo60": -0.08, "Mo55": -0.08}, "spin_on_the_near_atoms_muB": 0.0, "shift_of_the_oxide's_bands_eV_by_distance_from_that_interface": {"4 Å": -0.03, "7 Å": -0.02, "10 Å": -0.02, "13 Å": -0.01, "16 Å": -0.01}}, "PBEsol": {"oxide_edges_nearest_the_defect_in_the_clean_stack_eV": {"valence": -2.6, "conduction": 1.01}, "bader_charges": {"Hf260": 1.69, "O216": -1.35, "O165": -1.39, "O163": -1.6, "Mo68": 0.13, "Mo60": -0.05, "Mo55": -0.04}, "their_changes_from_the_clean_stack": {"O216": -0.06, "O165": -0.04, "O163": -0.02, "Mo68": -0.16, "Mo60": -0.08, "Mo55": -0.07}, "spin_on_the_near_atoms_muB": 0.0, "shift_of_the_oxide's_bands_eV_by_distance_from_that_interface": {"4 Å": -0.02, "7 Å": -0.02, "10 Å": -0.02, "13 Å": -0.01, "16 Å": -0.01}}}, "run_times": ["search of the defect's forms with the learned potential PET-MAD (259 atoms): 172 s on 16 vCPUs (AMD EPYC).", "relaxation with r²SCAN, 3 runs (259 atoms): 69 to 565 s each on 16 vCPUs (AMD EPYC, Intel Xeon, Intel Xeon 6975P-C).", "single point with r²SCAN, 4 runs (259 atoms): 315 to 832 s each on 16 vCPUs (AMD EPYC, Intel Xeon).", "relaxations with a learned potential, and not DFT (259 atoms): 9 s on one shared H100.", "single point with HSE06 (259 atoms): 155 s on one H200.", "run in the DFT code that needed a larger machine (259 atoms): 1,973 s on 32 vCPUs (AMD EPYC).", "run in the DFT code that needed a larger machine (259 atoms): 2,649 s on 60 vCPUs (AMD EPYC).", "single point with HSE06 (259 atoms): 168 s on one H100.", "single point with LAK, 2 runs (259 atoms): 894 to 1,087 s each on 16 vCPUs (AMD EPYC).", "single point with PBEsol, 2 runs (259 atoms): 379 to 491 s each on 16 vCPUs (AMD EPYC, Intel Xeon)."]}